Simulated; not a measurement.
{"formula": "La6MgAg5", "space_group": "Immm", "property": "optical response and colour of a metal", "method": {"name": "r²SCAN", "program": "dft", "known_error": "In our tests on 21 metals, its reflectance near 633 nm missed the measured one by 4 percentage points in the median, but by 19 to 28 in copper, TiN and AuAl₂, and in an earlier test by 38 in VN."}, "notes": ["The spectrum is that of independent particles, without local fields or spin–orbit coupling. The free electrons' damping isn't calculated, but taken as 0.1 eV. The transitions between bands are smeared by 0.1 eV, and their lifetimes, which would smooth peaks and dips, are left out.", "A reflectance is a flat surface's at normal incidence, and the colour is that of its mirror reflection in daylight. They and ε are means over polarisations. The film is free-standing and has that mean ε, and the sunlight is AM1.5G. The sphere is far smaller than the wavelength, and a value for a range is a mean over photon energy. The dip is the lowest clear local minimum from 390 to 750 nm, and its place is only rough.", "r²SCAN puts the filled d bands of Ag too high, so any transitions from them begin too low, in a true metal by some tenths of an eV. r²SCAN misplaces the f levels of La, so the transitions from or to them are unreliable.", "The lowest plasmon is taken as the first energy at which ε₁ rises through zero with an ε₂ under 2, or under 5 if that zero is sharp. The strongest peak of energy loss can lie far higher. Over 8 eV ε₁ often grazes zero, so the plasmon can be many eV wide, and another zero could have counted. Its energy hasn't been tested against measurement."], "structure": {"cell": {"a": 5.388, "b": 7.74, "c": 16.262}, "sites": [["La", "4g", 0, 0.2657, 0], ["La", "8l", 0, 0.2453, 0.3273], ["Mg", "2b", 0, 0.5, 0.5], ["Ag", "2c", 0.5, 0.5, 0], ["Ag", "4i", 0, 0, 0.1494], ["Ag", "4j", 0.5, 0, 0.3332]], "relaxed_in": "r²SCAN", "starting_structure": "a calculated one from the Alexandria database"}, "values": {"unscreened_plasma_energy_of_free_electrons_eV": 3.61, "least_unscreened_plasma_energy_over_polarisations_eV": 3.29, "polarisation_of_plasmon_and_onset": "along a", "lowest_plasmon_eV": 10.78, "interband_onset_eV": null, "reflectance_percent": {"450 nm": 46, "550 nm": 54, "633 nm": 54, "650 nm": 56}, "permittivity_at_633_nm": {"ε1": -4.0, "ε2": 12}, "dip_in_reflectance": {"wavelength_nm": 580, "reflectance_percent": 50}, "interband_ε2": {"0.5 eV": 56, "0.75 eV": 34, "1 eV": 25, "1.25 eV": 23, "1.5 eV": 18, "2 eV": 12, "3 eV": 7.9, "5 eV": 4.2}, "plasmonic_quality_−ε1/ε2_at_633_nm": 0.32, "colour_CIELAB": {"L*": 78, "a*": -7, "b*": 6, "C*": 9}, "sunlight_absorbed_by_an_opaque_piece_percent": 40, "daylight_through_a_10_nm_film_percent": 32, "width_of_hyperbolic_range_eV": 0.0, "absorption_of_a_small_sphere_in_water_um2_per_um3": {"400 to 700 nm": 26, "700 to 1350 nm": 6.8}, "mean_interband_ε2_from_800_to_2500_nm": 29}, "ground_state": {"method": "r²SCAN", "program": "dft", "energy_above_hull_meV_per_atom": 18, "magnetic_order": "none"}, "notes_on_the_results": {"notes": ["The free electrons' plasma energy is 3.61 eV (3.9 along a, 3.6 along b and 3.3 along c). The plasmon is given for light polarised along a, where the crystal conducts best. That polarisation's ε₁ first rises through zero at 4.85 eV, but with an ε₂ of 4.1 that is too damped to count as a plasmon. With such a loss a zero counts only if its width is under a fifth of its energy, and this one's width is 1.58 eV. The lowest zero that is sharp, or has little loss, is the plasmon at 10.78 eV.", "Up to 8 eV, the mean ε₂ of the transitions between bands has a local peak of 6.8 at 5.4 eV. For light polarised along a, the ε₂ of the transitions between bands is already over 1 at 0.3 eV, the lowest energy that is looked at, so no onset is given. A clear window, in which it stays under 1 just above the plasmon, is looked for only where the plasmon lies under 5 eV.", "Between 0.5 and 5 eV, a small sphere of it in water absorbs with its most prominent peak at 4.62 eV, where its cross-section for each volume is 80 μm² per μm³ and ε is −1.0 + 4.6i for the polarisation that absorbs most. The sphere's plasmon needs ε₁ near −3.5 and a small ε₂."]}, "run_times": {"this_property": ["r²SCAN single point with independent-particle optics (12 atoms, 200 k-points, 100-point k-mesh for the optics, 252 bands, k·p interpolation between the k-points): 4.0 min on 4 vCPUs (AMD EPYC)."]}}